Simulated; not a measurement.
{"formula": "Ag2In8Sn", "space_group": "P-1", "property": "plasma frequency and Fermi velocity", "method": {"name": "r²SCAN", "program": "The DFT code and BoltzTraP2 26.3.1", "known_error": "In our tests on 28 metals, its plasma frequencies missed the measured ones by 13% in the median and were mostly too high, most of all in the magnets Fe and FeSn, at 1.7 and 2.6 times the measured."}, "notes": ["BoltzTraP2 interpolated the bands from 9362 irreducible k-points. The sums over the Fermi surface are at 300 K, without spin–orbit coupling. The plasma frequency is Drude's, unscreened. All electrons are taken to have one mean free path λ, which isn't calculated. Correlations that make electrons heavier are left out.", "The remaining notes are on the crystal's structure and ground state.", "r²SCAN puts grey tin, the reference for Sn, about 0.1 eV per atom too far below white tin, the metal (against the real difference in Mehl et al., arXiv:2010.07168). So a metal's formation energy can be about 0.1 eV too high for each Sn atom, as our fit to measured intermetallics also finds, with a wide scatter. That changes its energy above the hull only where elemental Sn is a competing phase."], "caution": "Some of these results are doubtful; see the notes after them.", "structure": {"cell": {"a": 3.296, "b": 6.861, "c": 12.535, "alpha": 80.21, "beta": 81.46, "gamma": 89.04}, "sites": [["Ag", "2i", 0.3525, 0.4044, 0.3282], ["In", "2i", 0.1349, 0.9409, 0.6803], ["In", "2i", 0.091, 0.2943, 0.7928], ["In", "2i", 0.2619, 0.7112, 0.4692], ["In", "2i", 0.4532, 0.3336, 0.0982], ["Sn", "1a", 0, 0, 0]], "relaxed_in": "r²SCAN", "starting_structure": "a calculated one from the Alexandria database"}, "values": {"plasma_frequency_eV": 6.02, "rms_fermi_velocity_1e5_m_per_s": 9.15, "resistivity_times_mean_free_path_1e-16_ohm_m2": 13.3, "lowest_plasma_frequency_eV": 5.22, "highest_plasma_frequency_eV": 6.83, "resistivity_times_mean_free_path_along_best_axis_1e-16_ohm_m2": 11.2, "resistivity_times_mean_free_path_along_worst_axis_1e-16_ohm_m2": 16.8}, "ground_state": {"method": "r²SCAN", "program": "dft", "energy_above_hull_meV_per_atom": 57, "magnetic_order": "none"}, "notes_on_the_results": {"notes": ["The plasma frequency is 6.83 eV at 12° from the normal to the ab plane, 5.90 at 5° from the normal to the bc plane and 5.22 at 11° from b, with a root mean square of 6.02. On their own k-mesh, these sums have 0.42 states per eV and atom at the Fermi level.", "The resistivity times λ is 11.2 × 10⁻¹⁶ Ω m² at 13° from the normal to the ab plane, 13.2 at 2° from the normal to the bc plane and 16.8 at 11° from b, with a harmonic mean of 13.3.", "These figures aren't quite converged: between the two densest k-meshes that were used, the lowest, the middle and the highest plasma frequency differ by 0.15, 0.17 and 0.29 eV, and their root mean square by 3%.", "The remaining notes are on the crystal's structure and ground state.", "The crystal's relaxation moved far from the starting structure."]}, "run_times": {"this_property": ["r²SCAN single point with band energies, 17 runs (11 atoms, 180 k-points): from 18 s (bands at 320 k-points) to 2.5 min (bands at 1,125 k-points) on 16 vCPUs, summing to 19 min.", "BoltzTraP2, band interpolation and Boltzmann transport, 3 runs (11 atoms): from 10 s (8 bands, 151 irreducible k-points) to 17 s (9 bands, 1,142 irreducible k-points) on 4 vCPUs (Intel Xeon), summing to 39 s.", "BoltzTraP2, band interpolation and Boltzmann transport, 2 runs (11 atoms, 9 bands): 72 s (3,376 irreducible k-points) and 3.3 min (9,362 irreducible k-points) on 32 vCPUs.", "Together these used 7.4 vCPU-hours."]}}